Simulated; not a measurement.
{"step": "Ru(chd)(CO)3* → Ru(chd)(CO)2* + CO*", "covered_by": "O*, 12 in the cell, or 7.5 a nm²", "abbreviations": {"chd": "1,3-cyclohexadiene, C6H8"}, "face": "Ru(0001)", "about": "Part of a network of reactions for the thermal atomic layer deposition of Ru on itself. The slab was cut from the crystal at rev-vdW-DF2's lattice (a = 2.711, c = 4.276 Å), and is 6.4 Å thick, with its lowest 50% of atoms held. In rev-vdW-DF2's tests of this slab with Cl, CO and an adatom, a finer k-mesh than the energies' moved an energy of adsorption by up to 0.01 eV (0.5%), a wider cell (where the site was the same) by 0.01 eV (0.6%), and more held layers by 0.07 eV (3.3%), where the percentages are of those energies' mean size.", "method": "Plane-wave PAW DFT in our DFT code. rev-vdW-DF2 made the structures and vibrations, from starts that learned potentials proposed, and r²SCAN+rVV10, optB88-vdW and RPBE are single points on those structures. optB88-vdW is close kin to rev-vdW-DF2, so their agreement shows little. RPBE has no dispersion, so it binds large fragments too weakly, to the slab and to each other. A star marks what is adsorbed. Energies are electronic, with no zero-point energy unless they say so. PET-MAD ran with D3 dispersion. The slab is Ru100, with its lowest 50 atoms held, in a cell of 1.59 nm² by 25 Å, with a dipole correction. Its k-mesh is 2×2 shifted for structures and 3×3 shifted for energies, which are extrapolated from a Gaussian smearing of 0.2 eV. Each energy had a search for lower electronic states. rev-vdW-DF2's also tested for a magnet, and the other methods have spin only where it found one. In a bond or a structure the slab's atoms are marked (s) and the layer's (l), and z is from the slab's highest atom under the layer alone. Atoms count as bonded within 1.22 times the sum of their covalent radii plus 0.1 Å, and hollows of different stacking aren't told apart. Wavenumbers are with the slab held still, so by the reduced mass the stretch of a bond to one of its atoms is too low, by up to about half where that atom is much the lighter. The layer is held still too, so the stretch of a heavy atom's bond to one of its light atoms can be several times too low. The layer's copies are spectators, and whatever the equation names is added to them. Every structure has that same count, which stay whole on the slab but are arranged anew, and its energy is taken against the layer alone, as its own search arranged it, which needn't be the lowest way. What is added can squeeze the spectators into the rest of a small cell, which can cost more than on a wide face at this coverage. Only a metal atom that is added, bare or in a complex, may bond to spectators, and not if one of its ligands is their like. Any other bond to one counts as another species, and so as another step. Whether such a layer would form, or last at a process's temperature, isn't tested here. Each reactant and product is at its lowest found, in a cell of its own with the whole layer. But Ru(chd)(CO)3* was sought by landing the free molecule, so a lower form may lie behind a barrier. A path may pass through such a form, and the values still count from the given one.", "the_layer_alone_in_rev-vdW-DF2": {"copies_by_their_bonds": {"O to 3 Ru": 12}}, "search": "The learned potential PET-MAD began 18 scans and 40 guesses with the bonds half made, tried tops in 112 further arrangements of the spectators, and refined the lowest. DFT tried 2 of its lowest paths, and a lower one may exist. Moves between sites, of the spectators too, are taken to be faster than the step.", "known_errors": ["Against 15 barriers of small molecules on Ru, Rh, Ir and NiAl, derived from measurements (three are those of functionals that match molecular beams, one of them RPBE), the mean absolute error was 0.41 eV (46% of the mean size) in rev-vdW-DF2, 0.50 (55%) in r²SCAN+rVV10, 0.35 (39%) in optB88-vdW and 0.16 (18%) in RPBE. On average rev-vdW-DF2 put the 7 from the gas 0.56 eV (77%) too low, the 5 splittings on the surface 0.29 eV (31%) too low and the 3 recombinations 0.28 eV (22%) too high. In rev-vdW-DF2, 29 differences between them of over 0.2 eV (0.87 on average) were 58% off, and 86% had the right sign. So rev-vdW-DF2 missed our pass mark (0.2 eV and 25%, with differences under 50% off and 85% right in sign). RPBE met it. Trends between faces are barely tested. No measured case had a halogen, a precursor or a large ligand, or was on Mo or a silicide.", "In all 26 whole reactions that were checked against tabulated enthalpies (of metal halides, carbonyls and RuO₄), all four methods put the way from the gaseous precursor to the film too far uphill, by a mean 1.6 to 1.9 eV a molecule (47% to 57% of the mean size). Their spread doesn't show this error, and how it's shared among the steps is unknown.", "That check is of clean faces. Among spectators only two values were checked, water's binding among O on Ru and CO's barrier to burning among O on Rh (with 0.44 of a layer, against the measured 0.5), and the mean absolute error was 0.18 eV (20% of the mean size) in rev-vdW-DF2, 0.33 (37%) in r²SCAN+rVV10, 0.18 (21%) in optB88-vdW and 0.27 (30%) in RPBE. These are too few for a pass.", "A lower arrangement may exist. A fragment that is no step's reactant has seldom had such a start.", "Of 161 random states and tops on covered faces, a search twice as long from another seed found one lower by over 0.1 eV for 29 (18%), by 1.12 eV at most, and only a higher one for 25. It found one for 1 of the 2 that had none.", "In 14 random cases with no spin in the narrower cells, VASP's r²SCAN+rVV10 gave the saddles' heights over their two ends within 0.008 eV of this program's on average (1.0% of their mean size), and 0.04 eV at worst."], "outcome": "The top is a saddle that was converged on DFT's forces, with a negative curvature along its mode. DFT relaxations from its two sides gave the structures before and after it. Those could stop at 0.05 eV/Å, so either may be a shelf and no true minimum.", "top_above_the_reactants_eV": {"covered": {"rev-vdW-DF2": 0.42, "r²SCAN+rVV10": 0.35, "optB88-vdW": 0.41, "RPBE": 0.49, "range": "0.14 eV, 34% of their mean size (0.07 eV without RPBE)"}, "clean": {"rev-vdW-DF2": 0.2, "r²SCAN+rVV10": 0.23, "optB88-vdW": 0.11, "RPBE": 0.14}}, "top_above_the_free_molecule_eV": {"covered": {"rev-vdW-DF2": -2.19, "r²SCAN+rVV10": -2.73, "optB88-vdW": -2.01, "RPBE": 0.44, "range": "3.17 eV, 172% of their mean size (0.72 eV without RPBE)", "signs": "differ, but only by RPBE's"}, "clean": {"rev-vdW-DF2": -3.53, "r²SCAN+rVV10": -4.16, "optB88-vdW": -3.34, "RPBE": -1.05}}, "rise_of_the_top_from_the_clean_face_eV": {"rev-vdW-DF2": 1.34, "r²SCAN+rVV10": 1.43, "optB88-vdW": 1.33, "RPBE": 1.49, "range": "0.16 eV, 11% of their mean size (0.10 eV without RPBE)", "signs": "agree"}, "entrance": "PET-MAD pressed the molecule through the layer onto the slab and lifted it off in several ways, and DFT relaxed only the highest point of the lowest one or two, with the height of its centre held and springs that keep its bonds from stretching far, which can raise it. A point whose layer then moved by over 0.8 Å is passed over, so the easiest way in may be lower. It lay 2.9 Å from the slab, and at -0.44 eV against the free molecule in rev-vdW-DF2. So no clear barrier over the gas was seen, but the potential may hide one further in.", "rates": {"about": "By transition-state theory, at kT/h over the highest in free energy of the top and the two sides, with no tunnelling, diffusion or count of equivalent paths. Where two fragments meet, a constant is per site, and is to be multiplied by both coverages. The adsorbate's atoms vibrate harmonically on a rigid slab, with imaginary modes and those under 50 cm⁻¹ raised to that, which understates the entropy of what is loosely bound. They leave out the layer's own vibrations and the entropy of its arrangements. The products apart have no energy here, so no rise to them is counted.", "°C": [200, 300, 400], "forward": {"rev-vdW-DF2_zero_point_change_to_the_top_eV": -0.02, "rev-vdW-DF2_prefactor_over_the_top_at_300_°C_per_s": "8.2e+12", "log10_rate_constant_per_s": {"rev-vdW-DF2": [8.6, 9.4, 9.9], "r²SCAN+rVV10": [9.4, 10.0, 10.5], "optB88-vdW": [8.7, 9.5, 10.0], "RPBE": [7.9, 8.8, 9.4], "range": [1.5, 1.2, 1.1], "range_without_RPBE": [0.8, 0.6, 0.6]}}, "from_the_gas": {"about": "Of an ideal gas that is trapped at every collision, and then either leaves or takes this step, on 15 sites a nm². It assumes a free way to where the path begins, which may be a ready hole in the layer, so the real chance may be orders of magnitude lower.", "collisions_per_site_and_s_at_10_Pa": [5000.0, 4500.0, 4200.0], "log10_chance_per_collision_if_the_way_in_is_free": {"rev-vdW-DF2": [0.0, 0.0, 0.0], "r²SCAN+rVV10": [0.0, 0.0, 0.0], "optB88-vdW": [0.0, 0.0, 0.0], "RPBE": [-12.9, -12.0, -11.3], "range": [12.9, 12.0, 11.3], "range_without_RPBE": [0.0, 0.0, 0.0]}}}, "in_rev-vdW-DF2": {"apart": {"Ru(chd)(CO)3*": "Ru to 3 Ru; C to 1 Ru; C to 3 Ru (×2); O to 1 Ru (×2)"}, "along_the_path": {"before": {"eV_against_the_top_on_the_structures_mesh": -0.15, "parting_Ru1–O17_Å": 2.26, "bonded": "Ru to 3 Ru; C to 3 Ru (×3); O to 1 Ru (×2)"}, "top": {"eV_against_the_top_on_the_structures_mesh": 0.0, "parting_Ru1–O17_Å": 2.89, "bonded": "Ru to 3 Ru; C to 3 Ru (×3); O to 1 Ru (×2)"}, "after": {"eV_against_the_top_on_the_structures_mesh": -0.16, "parting_Ru1–O17_Å": 3.88, "bonded": "Ru to 3 Ru; C to 3 Ru (×2); O to 1 Ru (×2); C to 2 Ru"}}, "at_the_top": {"bonds_to_the_slab_Å": {"Ru1–Ru(s)": [2.74, 2.82, 2.92], "C16–Ru(s)": [2.01, 2.06, 2.45], "C18–Ru(s)": [2.13, 2.18, 2.3], "O19–Ru(s)": [2.13], "C20–Ru(s)": [2.13, 2.32, 2.43], "O21–Ru(s)": [2.18]}, "own_bonds_Å": {"Ru1–C2": 2.17, "Ru1–C4": 2.19, "C2–C4": 1.44, "Ru1–C6": 2.33, "C4–C6": 1.41, "C6–C8": 1.51, "C8–C11": 1.54, "Ru1–C14": 2.28, "C2–C14": 1.41, "C11–C14": 1.51, "C16–O17": 1.19, "Ru1–C18": 1.94, "C18–O19": 1.26, "Ru1–C20": 1.99, "C20–O21": 1.24}, "bader_charge_e": -0.8, "bader_charges_e": {"Ru1": 0.67, "C2": -0.08, "C4": -0.09, "C6": -0.09, "C8": 0.06, "C11": 0.06, "C14": -0.09, "C16": 0.66, "O17": -1.1, "C18": 0.43, "O19": -1.06, "C20": 0.45, "O21": -1.06}, "work_function_eV": {"the_layer_alone": 6.06, "with_it": 5.09}, "wavenumbers_cm-1": "75i 47 63 72 104 123 138 140 169 190 222 238 255 289 310 320 348 364 366 416 421 436 461 467 480 529 544 596 610 766 810 834 853 884 915 956 980 996 1002 1058 1123 1135 1165 1217 1260 1309 1334 1390 1399 1413 1418 1446 1464 1473 1707 2902 2917 2995 3033 3064 3071 3097 3112", "to_the_nearest_spectators_Å": ["C18–O(l) 2.76", "C16–O(l) 2.90", "C16–O(l) 3.02"], "structure_Å": "Ru1 0.00 0.00 2.35; C2 -1.06 0.18 4.24; H3 -2.10 0.52 4.18; C4 -0.72 -1.21 4.02; H5 -1.49 -1.93 3.76; C6 0.65 -1.52 3.99; H7 0.96 -2.48 3.58; C8 1.59 -0.84 4.96; H9 1.44 -1.35 5.94; H10 2.63 -1.02 4.68; C11 1.30 0.66 5.09; H12 2.14 1.25 4.69; H13 1.20 0.96 6.15; C14 0.03 1.06 4.37; H15 -0.18 2.13 4.33; C16 2.84 0.07 1.47; O17 2.87 0.15 2.66; C18 -1.64 -0.62 1.52; O19 -2.70 -1.17 1.93; C20 0.07 1.85 1.62; O21 -0.04 3.02 2.02; Ru(s) -0.27 -1.38 0.00; Ru(s) -1.58 0.95 0.09; Ru(s) 1.13 1.00 -0.02; Ru(s) 2.50 -1.34 0.00; Ru(s) 3.79 0.95 -0.07; Ru(s) -2.99 -1.42 -0.17; Ru(s) -0.21 3.34 -0.13; O(l) -3.07 1.72 1.19; O(l) 5.20 1.73 1.19; O(l) 2.48 -2.92 1.26"}}, "run_times": ["a search for a fragment's layers with the learned potential PET-MAD (137 atoms): 3,325 s on 16 vCPUs (AMD EPYC).", "anneals by molecular dynamics, and relaxations with a learned potential, and not DFT (112 atoms): 113 s on one shared H100.", "relaxations with a learned potential, and not DFT (112 atoms): 1 s on one shared H100.", "rev-vdW-DF2 relaxation of a slab in our DFT code, 4 runs (112 atoms): 83 to 99 s each on 16 vCPUs (AMD EPYC).", "rev-vdW-DF2 single point on a slab in our DFT code, with a search for lower electronic states, 4 runs (112 to 133 atoms): 46 to 1,161 s each on 16 vCPUs (AMD EPYC).", "a search for a fragment's poses with the learned potential PET-MAD (121 atoms): 662 s on 16 vCPUs (AMD EPYC).", "a search for a step's saddles with the learned potential PET-MAD, 3 runs (121 to 133 atoms): 1,128 to 2,483 s each on 16 vCPUs (AMD EPYC).", "a search for a fragment's poses among spectators with the learned potential PET-MAD (133 atoms): 906 s on 16 vCPUs (AMD EPYC).", "rev-vdW-DF2 search for a saddle and its ends in our DFT code, with the learned potential PET-MAD choosing the steps (133 atoms): 2,464 s on 16 vCPUs (AMD EPYC).", "r²SCAN+rVV10 single point on a slab in our DFT code, with a search for lower electronic states, 2 runs (112 to 133 atoms): 363 to 674 s each on 16 vCPUs (AMD EPYC).", "optB88-vdW single point on a slab in our DFT code, with a search for lower electronic states, 2 runs (112 to 133 atoms): 110 to 199 s each on 16 vCPUs (AMD EPYC).", "RPBE single point on a slab in our DFT code, with a search for lower electronic states, 2 runs (112 to 133 atoms): 75 to 144 s each on 16 vCPUs (AMD EPYC).", "rev-vdW-DF2 force constants of an adsorbate by finite differences in our DFT code, 4 runs (133 atoms): 1,517 to 1,762 s each on 16 vCPUs (AMD EPYC)."]}